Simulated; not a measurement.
{"formula": "LaCo2Ru", "space_group": "R3m", "property": "plasma frequency and Fermi velocity", "method": {"name": "r²SCAN", "program": "The DFT code and BoltzTraP2 26.3.1", "known_error": "In our tests on 28 metals, its plasma frequencies missed the measured ones by 13% in the median and were mostly too high, most of all in the magnets Fe and FeSn, at 1.7 and 2.6 times the measured."}, "notes": ["BoltzTraP2 interpolated the bands from 8556 irreducible k-points. The sums over the Fermi surface are at 300 K, without spin–orbit coupling. The plasma frequency is Drude's, unscreened. All electrons are taken to have one mean free path λ, which isn't calculated. Correlations that make electrons heavier are left out.", "These are the figures of the magnetic order that is given, and can change much with that order.", "The remaining notes are on the crystal's structure and ground state.", "r²SCAN puts the magnetic metals Cr, Fe and Co too low in energy beside many of their compounds, so one that has been made can seem unstable, most of all where that element is among its competing phases.", "r²SCAN can give a metal moments that are too large, or that the real one lacks, and can choose the wrong order."], "caution": "Some of these results are doubtful; see the notes after them.", "structure": {"cell": {"a": 4.194, "c": 15.211}, "sites": [["La", "3a", 0, 0, 0], ["Co", "3a", 0, 0, 0.1854], ["Co", "3a", 0, 0, 0.5012], ["Ru", "3a", 0, 0, 0.8104]], "relaxed_in": "r²SCAN", "starting_structure": "a calculated one from the Alexandria database"}, "values": {"plasma_frequency_eV": 2.02, "rms_fermi_velocity_1e5_m_per_s": 2.31, "resistivity_times_mean_free_path_1e-16_ohm_m2": 33.3, "lowest_plasma_frequency_eV": 1.32, "highest_plasma_frequency_eV": 2.29, "resistivity_times_mean_free_path_along_best_axis_1e-16_ohm_m2": 25.3, "resistivity_times_mean_free_path_along_worst_axis_1e-16_ohm_m2": 90.9}, "ground_state": {"method": "r²SCAN", "program": "dft", "energy_above_hull_meV_per_atom": 103, "magnetic_order": "antiferromagnetic"}, "notes_on_the_results": {"notes": ["The plasma frequency is 2.29 eV in the ab plane and 1.32 along c, with a root mean square of 2.02. On their own k-mesh, these sums have 0.57 states per eV and atom at the Fermi level.", "The resistivity times λ is 25.3 × 10⁻¹⁶ Ω m² in the ab plane and 90.9 along c, with a harmonic mean of 33.3.", "These figures aren't quite converged: between the two densest k-meshes that were used, the lowest, the middle and the highest plasma frequency differ by 0.00, 0.10 and 0.10 eV, and their root mean square by 4%.", "The remaining notes are on the crystal's structure and ground state.", "The ground state leaves out spin–orbit coupling, which is strong on Ru, and can change or remove the moments, and with them the order and any gap."]}, "run_times": {"this_property": ["r²SCAN single point with band energies, 29 runs (8 atoms, 1,728 k-points, spin-polarised): from 30 s (bands at 320 k-points) to 3.1 min (bands at 600 k-points) on 16 vCPUs, summing to 42 min.", "BoltzTraP2, band interpolation and Boltzmann transport, 5 runs (8 atoms, 12 bands): from 5 s (169 irreducible k-points) to 73 s (3,000 irreducible k-points) on 4 vCPUs (AMD EPYC), summing to 1.7 min.", "BoltzTraP2, band interpolation and Boltzmann transport (8 atoms, 12 bands, 8,556 irreducible k-points): 5.2 min on 32 vCPUs (Intel Xeon).", "Together these used 14 vCPU-hours."]}}